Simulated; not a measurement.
{"formula": "Zn4BeS5", "space_group": "I-4m2", "property": "point defect", "of": {"defect": "F on S's site", "site": ["S", "2c", 0, 0.5, 0.25]}, "method": {"name": "HSE06 supercell at one k-point, with the atoms held where r²SCAN left them after a search in PBEsol, and corrected for its size", "program": "VASP 6.6.1, with our DFT code for the band gap and the permittivities, and pydefect 0.10.1 for the correction", "known_error": "Twenty donors' levels were 0.13 eV from measured ones on average, but the eight deeper than 0.1 eV were 0.3 off and the worst 1.2."}, "notes": ["Only the nearest neighbours are listed, so longer bonds may be left out.", "The remaining notes are on the crystal's structure and ground state.", "The gap in r²SCAN is typically 20 to 30% too narrow, by our tests."], "caution": "Some of these results are doubtful; see the notes after them.", "values": {"host_band_gap_eV": 3.75, "stable_charges": [1, -1], "transition_levels": [{"charges": "+1/-1", "above_valence_band_eV": 2.56, "below_conduction_band_eV": 1.2}]}, "structure": {"cell": {"a": 3.726, "c": 26.625}, "sites": [["Zn", "4e", 0, 0, 0.1981], ["Zn", "4e", 0, 0, 0.4057], ["Be", "2a", 0, 0, 0], ["S", "2c", 0, 0.5, 0.25], ["S", "4f", 0, 0.5, 0.042], ["S", "4f", 0, 0.5, 0.6462]], "relaxed_in": "r²SCAN", "starting_structure": "a calculated one, made by putting other elements into a structure from the Materials Project or the Crystallography Open Database and relaxing it with the learned potential PET-OMat"}, "ground_state": {"method": "r²SCAN", "program": "our DFT code", "energy_above_hull_meV_per_atom": 22, "magnetic_order": "none"}, "notes_on_the_results": {"notes": ["Charges from +1 to −1 were calculated, in a supercell of 90 atoms whose images lie 11.2 Å apart. There, at one mean-value k-point, away from Γ, VASP relaxed 14 defect structures with PBEsol, and then, with r²SCAN, the best at each charge that the defect held. A relaxation stops, often at its first step in the second functional, once it is predicted to gain under 4 meV more in the first or 8 meV in the second, and that gain is counted. One that runs out of steps may have up to 50 meV left. The size correction (after Kumagai and Oba) uses a static permittivity of 8.2 to 8.5 by axis. Of three sites it is on the one that is lowest at a charge of +1, by 0.01 and 0.15 eV in PBEsol. Its other charges were started only there, and on another site its levels may differ.", "VASP then ran HSE06 on three of the defect's structures and on the perfect cell, with the atoms held. Those are the states that were stable in r²SCAN or might become so, and the hybrid hasn't tested any other charge. The valence-band top is the perfect cell's highest level, moved by r²SCAN's step from its k-point to the true top, and the gap of 3.8 eV is HSE06's by our DFT code.", "As the Fermi level rises through the gap, the defect's charge goes from +1 to −1. (+1/−1) lies 2.56 eV above the valence-band top and 1.20 eV below the conduction-band bottom. It takes more than one electron at once (negative U), and there the charge 0 lies 0.28 eV higher.", "Counting from the valence-band top, the study from r²SCAN's energies, in the same gap, has (+1/−1) at 2.49 eV.", "At a charge of +1, it has 3 Zn at 2.17 to 2.23 Å, where S had 4 Zn at 2.32 Å (of which 1 Zn is now 3.17 Å away), and lies 0.4 Å off the site. At a charge of −1, it has 2 Zn at 1.96 Å, where S had 4 Zn at 2.32 Å (of which 2 Zn are now 2.75 to 2.82 Å away), and lies 1.1 Å off the site.", "HSE06 often makes so wide a gap too narrow, by a few tenths of an eV or, in the widest, by over 2 eV, so levels may lie further from one edge or both than is given, and one just inside the true gap may be missed."]}, "run_times": {"this_property": ["Our DFT code, r²SCAN single point (10 atoms, 49 k-points): 4 s on 4 vCPUs (Intel Xeon 6975P-C).", "Our DFT code, HSE06 single point with band energies (10 atoms, 25 k-points, bands at 3 k-points): 27 s on 16 vCPUs (AMD EPYC).", "Our DFT code, r²SCAN single point with band energies (10 atoms, 144 k-points, bands at 4 k-points): 11 s on 4 vCPUs (AMD EPYC).", "Our DFT code, r²SCAN DFPT Γ-point phonons, permittivity and Born charges with their ground state (10 atoms, 49 k-points, further k-points of its own for the field's response): 24 s on 16 vCPUs (AMD EPYC).", "pydefect, finite-size charge corrections, 14 runs: 2 to 4 s each on 4 vCPUs (AMD EPYC), summing to 38 s.", "Its runs, timed or not, include those on the perfect crystal, and the semilocal search for the defect's structures."]}}